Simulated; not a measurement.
{"formula": "MgFe2Pt9", "space_group": "P4/mmm", "property": "electric field gradients and quadrupole couplings", "method": {"name": "r²SCAN", "program": "dft", "known_error": "These runs use the DFT code's usual PAW data, as the ground state did."}, "notes": ["The gradients are for atoms at rest. Vzz is the tensor's principal value of largest size. A coupling is the size of eQVzz/h, for the isotope's tabulated quadrupole moment Q (Stone, IAEA, INDC(NDS)-0833, 2021). A site's number counts its element's sites in the structure's order.", "Spin–orbit coupling is left out, which can move the gradients at and beside Pt. In our tests it moved some heavy elements' by next to nothing, and Bi's in Bi₂Se₃ by over half.", "The gradients are those of the magnetic state, whose order, uneven filling of the orbitals or slight distortion can give a site a gradient or an asymmetry that the structure's symmetry forbids. Where it makes a site's atoms differ, the largest is given. An NQR line leaves out the hyperfine field of that order, which would split it.", "The remaining notes are on the crystal's structure and ground state.", "r²SCAN can give a metal moments that are too large, or that the real one lacks, and can choose the wrong order."], "caution": "Some of these results are doubtful; see the notes after them.", "values": {"sites": {"Mg": {"Vzz_1e21_V_per_m2": 0.16, "asymmetry": 0.0, "isotope": "25Mg", "quadrupole_coupling_size_MHz": 0.775, "highest_NQR_line_MHz": 0.233}, "Fe": {"Vzz_1e21_V_per_m2": 0.51, "asymmetry": 0.0}, "Pt1": {"Vzz_1e21_V_per_m2": -8.08, "asymmetry": 0.0, "Vzz_axis": "along c"}, "Pt2": {"Vzz_1e21_V_per_m2": -4.91, "asymmetry": 0.16, "Vzz_axis": "at right angles to c"}, "Pt3": {"Vzz_1e21_V_per_m2": -4.92, "asymmetry": 0.0, "Vzz_axis": "along c"}, "Pt4": {"Vzz_1e21_V_per_m2": -6.33, "asymmetry": 0.24, "Vzz_axis": "at right angles to c"}}}, "structure": {"cell": {"a": 3.906, "c": 11.656}, "sites": [["Mg", "1a", 0, 0, 0], ["Fe", "2g", 0, 0, 0.3342], ["Pt", "1c", 0.5, 0.5, 0], ["Pt", "2e", 0, 0.5, 0.5], ["Pt", "2h", 0.5, 0.5, 0.3352], ["Pt", "4i", 0, 0.5, 0.1717]], "relaxed_in": "r²SCAN", "starting_structure": "a calculated one from the Alexandria database"}, "ground_state": {"method": "r²SCAN", "program": "dft", "energy_above_hull_meV_per_atom": 0, "magnetic_order": "antiferromagnetic", "kind_of_order_is_decided_in_this_method": false}, "notes_on_the_results": {"notes": ["At Pt2, a coarser mesh of k-points changes the gradient by 5%.", "At Pt4, a coarser mesh of k-points changes the gradient by 6%.", "By Löwdin's projections in the DFT code, Pt1's d orbitals hold 9.11 electrons, and dxy + dx²−y² − (dxz + dyz)/2 − dz² is +0.15, with z along the axis of Vzz; Pt3's d orbitals hold 8.99 electrons, and dxy + dx²−y² − (dxz + dyz)/2 − dz² is +0.06, with z along the axis of Vzz; Pt4's d orbitals hold 9.04 electrons, and dxy + dx²−y² − (dxz + dyz)/2 − dz² is +0.10, with z along the axis of Vzz. These counts move charge from anions to cations, so they compare only between sites with like neighbours, and to about 0.03 electron. A positive imbalance makes Vzz more positive, but uneven p orbitals, which aren't counted, often outweigh it.", "The gradient at Pt1, Pt2, Pt3 and Pt4 is what is left of large parts that cancel.", "At Mg and Fe, a coarser mesh of k-points may change the gradient by up to a quarter, or by 0.04 × 10²¹ V/m² where it is small.", "We haven't compared a gradient at Pt1, Pt2, Pt3 and Pt4 with measurement, so the known error doesn't cover it.", "The remaining notes are on the crystal's structure and ground state.", "The magnetic order is undecided, since the lowest states are too close to rank with confidence."]}, "run_times": {"this_property": ["r²SCAN single point with electric field gradients (24 atoms, 512 k-points, spin-polarised): 5.4 min on 16 vCPUs (Intel Xeon).", "r²SCAN single point with electric field gradients on a coarser k-mesh as a check (24 atoms, 324 k-points, spin-polarised): 82 s on 16 vCPUs (Intel Xeon).", "r²SCAN single point (24 atoms, 392 k-points, spin-polarised): 67 s on 16 vCPUs (AMD EPYC).", "Together these used 2.1 vCPU-hours."]}}